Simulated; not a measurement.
{"formula": "Na2Cr2O7", "space_group": "P-1", "property": "effective masses", "method": {"name": "r²SCAN without spin–orbit coupling or phonons, as the bare bands' conductivity masses, averaged over each edge's carriers at 300 K", "program": "The DFT code and BoltzTraP2 26.3.1"}, "notes": ["A carrier's mass is the harmonic mean over directions.", "The distance to the next band is the least at one k-point, among the states within 0.1 eV of the edge.", "A density-of-states mass gives the effective density of states at 300 K, and can lie under the conductivity mass where a band isn't parabolic.", "Coordinates of k are in the reciprocal axes of the conventional cell.", "The remaining notes are on the crystal's structure and ground state.", "In a chromate or an alkali metal's vanadate, the gap in r²SCAN can be too wide, as four were by 15 to 23% in our tests."], "caution": "Some of these results are doubtful; see the notes after them.", "structure": {"cell": {"a": 6.95, "b": 6.969, "c": 7.322, "alpha": 62.74, "beta": 85.12, "gamma": 82.86}, "sites": [["Na", "2i", 0.128, 0.2312, 0.3317], ["Na", "2i", 0.3404, 0.3855, 0.7456], ["Cr", "2i", 0.156, 0.7489, 0.2434], ["Cr", "2i", 0.3666, 0.8709, 0.8033], ["O", "2i", 0.0021, 0.3905, 0.7779], ["O", "2i", 0.0618, 0.8926, 0.3542], ["O", "2i", 0.2457, 0.7144, 0.7612], ["O", "2i", 0.3325, 0.5828, 0.3727], ["O", "2i", 0.2468, 0.9244, 0.0008], ["O", "2i", 0.3714, 0.1049, 0.6076], ["O", "2i", 0.4176, 0.2416, 0.1229]], "relaxed_in": "r²SCAN", "starting_structure": "a calculated one from the Materials Project"}, "values": {"electron_mass_mₑ": 8.8, "electron_masses_by_direction_mₑ": {"at 23° from the normal to the ab plane": 7.0, "at 18° from [110]": 8.2, "at 20° from [1−10]": 13}, "electron_density_of_states_mass_mₑ": 7.8, "effective_density_of_conduction_states_at_300_K_per_cm3": 5.4e+20, "conduction_bottom_at": "Γ", "distance_to_the_next_conduction_band_eV": 0.02, "hole_mass_mₑ": 16, "hole_masses_by_direction_mₑ": {"at 12° from [01−1]": 11, "at 7° from [111]": 16, "at 16° from [1−10]": 29}, "hole_density_of_states_mass_mₑ": 11, "effective_density_of_valence_states_at_300_K_per_cm3": 9e+20, "valence_top_at": "zone-boundary point k = (0.5, 0.5, 0)", "distance_to_the_next_valence_band_eV": 0.01}, "ground_state": {"method": "r²SCAN", "program": "dft", "energy_above_hull_meV_per_atom": 0, "magnetic_order": "none"}, "notes_on_the_results": {"notes": ["The remaining notes are on the crystal's structure and ground state.", "The crystal's relaxation moved far from the starting structure."], "on_the_method": {"known_error": "We have no test on bands as narrow as its electrons' and holes', whose masses depend strongly on the functional, and whose real carriers often hop as small polarons."}}, "run_times": {"this_property": ["r²SCAN single point with band energies, 4 runs (22 atoms, 36 k-points): from 11 s (bands at 91 k-points) to 27 s (bands at 320 k-points) on 16 vCPUs (AMD EPYC), summing to 78 s.", "BoltzTraP2, band interpolation and Boltzmann transport (22 atoms, 12 bands, 355 irreducible k-points): 6 s on 4 vCPUs (Intel Xeon).", "Together these used 21 vCPU-minutes."]}}